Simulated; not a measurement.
{"formula": "La2MgTcO6", "space_group": "C2/m", "property": "relaxed structure and formation energy", "method": {"name": "r²SCAN", "program": "dft", "known_error": "On oxides and halides in our tests, it missed measured formation enthalpies by 0.07 eV per atom and volumes by 1% on average. Its competing phases and elements may have used any of our builds. Put on one zero, their energies agreed within 0.13 meV per atom in nine of ten, but about one magnetic run in fifty ended in another state."}, "notes": ["A learned potential took the relaxation's first steps, and DFT finished it. No distortion of lower symmetry was looked for, except any that an order of spins or orbitals brings, so the crystal may be unstable against one.", "The hull is built from a list of measured and predicted phases of these elements, in the same method. Most of those were relaxed by a learned potential and then loosely by DFT, which in a few left the potential's cell as it was.", "In our tests the cohesive energies of 22 transition metals missed by 0.4 eV per atom on average, and a compound carries its elements' errors in proportion.", "The density takes Tc's mass number as 98.", "A label such as O1 counts that element's sites, in the structure's order.", "Technetium has no stable isotope, so this crystal is radioactive.", "Its gap is called direct or indirect in the zone of the magnetic cell, which is twice as large as the crystal's primitive cell and folds its bands.", "r²SCAN can choose the wrong magnetic order, or give one to a crystal that really has none."], "caution": "Some of these results are doubtful; see the notes after them.", "structure": {"cell": {"a": 9.731, "b": 5.573, "c": 5.647, "beta": 125.47}, "sites": [["La", "4i", 0.2503, 0, 0.7611], ["Mg", "2a", 0, 0, 0], ["Tc", "2d", 0, 0.5, 0.5], ["O", "4i", 0.254, 0, 0.3442], ["O", "8j", 0.0506, 0.2518, 0.7979]], "relaxed_in": "r²SCAN", "before_relaxation": {"source": "a calculated one from the Open Quantum Materials Database", "space_group": "C2/m", "cell": {"a": 9.692, "b": 5.55, "c": 5.647, "beta": 125.63}, "sites": [["La", "4i", 0.2504, 0, 0.7614], ["Mg", "2a", 0, 0, 0], ["Tc", "2d", 0, 0.5, 0.5], ["O", "4i", 0.252, 0, 0.3454], ["O", "8j", 0.0523, 0.2506, 0.8016]]}}, "values": {"formation_energy_eV_per_atom": -3.048, "energy_above_hull_meV_per_atom": 9, "cohesive_energy_eV_per_atom": 6.34, "band_gap_eV": 1.87, "gap_is_direct": false, "least_direct_gap_eV": 2.01, "density_g_per_cm3": 6.6, "volume_Å3_per_atom": 12.47, "magnetic_order": "antiferromagnetic", "kind_of_order_is_decided_in_this_method": true, "net_moment_μB_per_formula_unit": 0.0, "dimensions_of_bonding": 3, "is_polar": false, "nearest_neighbours_Å": {"Tc–O": 2.01, "Mg–O": 2.04, "La–O": 2.37}, "neighbours": {"La": "11 O (5 at 2.37 to 2.50 and 6 at 2.84 to 3.13 Å) [1 more O at 3.27 Å]", "Mg": "6 O (4 at 2.04 and 2 at 2.08 Å) [MgO₆ octahedron, angles 87 to 93°]", "Tc": "6 O (4 at 2.01 and 2 at 2.02 Å) [TcO₆ octahedron]", "O1": "1 Tc at 2.02 Å, 1 Mg at 2.08 Å and 3 La (1 at 2.37 and 2 at 2.84 Å)", "O2": "1 Tc at 2.01 Å, 1 Mg at 2.04 Å and 4 La (2 at 2.50 and 2 at 3.13 Å)"}, "shortest_distances_of_other_pairs_Å": {"La–Tc": 3.4, "La–Mg": 3.4, "La–La": 3.88, "Mg–Tc": 3.96}, "lowest_mixture_of_other_formulas": [{"formula": "La2TcO5", "space_group": "I4/m", "share_of_atoms": 0.8, "formation_energy_eV_per_atom": -3.009, "structure_is_by_analogy": true}, {"formula": "MgO", "space_group": "Fm-3m", "share_of_atoms": 0.2, "formation_energy_eV_per_atom": -2.973, "structure_is_from": "the Materials Project"}], "energy_above_that_mixture_meV_per_atom": -46}, "notes_on_the_results": {"notes": ["Through its 11 O, La shares faces with 4 La, 3 Mg and 3 Tc, edges with 2 La, 1 Mg and 1 Tc, and corners with 10 La. Through its 6 O, Mg shares faces with 6 La, edges with 2 La, and corners with 6 Tc. Through its 6 O, Tc shares faces with 6 La, edges with 2 La, and corners with 6 Mg.", "The formation energy is relative to double hcp La, hcp Mg, hcp Tc and O₂ molecules.", "The crystal lies 9 meV per atom above another structure of this formula, one from our own calculations in space group P2_1/c. That structure has a formation energy of −3.056 eV per atom and 12.5 Å³ per atom, and is listed with 20 atoms in its primitive cell. On its own mesh of k-points, that structure's gap is 1.8 eV in r²SCAN (a full calculation may find another magnetic order, and a gap that differs by about 1 eV).", "Without a U, the gap in r²SCAN of a compound with moments on an open d shell can be several times too narrow."]}, "run_times": {"relaxation_and_ground_state": ["The learned potential PET-MAD, first guess at the structure, which DFT may not use (10 atoms): 11 s on 4 vCPUs (Intel Xeon).", "r²SCAN single point, 7 runs: from 7 s (10 atoms, 4×4×4 k-mesh, light settings) to 18 s (10 atoms, 4×4×4 k-mesh, spin-polarised) on 4 vCPUs (Intel Xeon), summing to 89 s.", "r²SCAN single point, 5 runs (spin-polarised): from 4 s (20 atoms, 32 k-points, light settings) to 27 s (20 atoms, 192 k-points) on 16 vCPUs, summing to 60 s.", "r²SCAN relaxation (10 atoms, 4×4×4 k-mesh, spin-polarised, 5 steps): 7 s on 16 vCPUs (Intel Xeon).", "r²SCAN single point with band energies, 2 runs (20 atoms, 192 k-points, spin-polarised): 31 s (bands at 51 k-points) and 51 s (bands at 146 k-points) on 16 vCPUs (Intel Xeon).", "Together these used 46 vCPU-minutes."]}}